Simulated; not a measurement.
{"formula": "YPd5Sn2", "space_group": "Immm", "property": "optical response and colour of a metal", "method": {"name": "r²SCAN", "program": "dft", "known_error": "In our tests on 21 metals, its reflectance near 633 nm missed the measured one by 4 percentage points in the median, but by 19 to 28 in copper, TiN and AuAl₂, and in an earlier test by 38 in VN."}, "notes": ["The spectrum is that of independent particles, without local fields or spin–orbit coupling. The free electrons' damping isn't calculated, but taken as 0.1 eV. The transitions between bands are smeared by 0.1 eV, and their lifetimes, which would smooth peaks and dips, are left out.", "A reflectance is a flat surface's at normal incidence, and the colour is that of its mirror reflection in daylight. They and ε are means over polarisations. The film is free-standing and has that mean ε, and the sunlight is AM1.5G. The sphere is far smaller than the wavelength, and a value for a range is a mean over photon energy.", "The lowest plasmon is taken as the first energy at which ε₁ rises through zero with an ε₂ under 2, or under 5 if that zero is sharp. The strongest peak of energy loss can lie far higher. Over 8 eV ε₁ often grazes zero, so the plasmon can be many eV wide, and another zero could have counted. Its energy hasn't been tested against measurement."], "caution": "The crystal's structure or ground state is in some doubt; see the notes after the results.", "values": {"unscreened_plasma_energy_of_free_electrons_eV": 4.26, "least_unscreened_plasma_energy_over_polarisations_eV": 2.94, "polarisation_of_plasmon_and_onset": "along a", "lowest_plasmon_eV": 11.1, "interband_onset_eV": null, "reflectance_percent": {"450 nm": 47, "550 nm": 52, "633 nm": 54, "650 nm": 53}, "permittivity_at_633_nm": {"ε1": 0.31, "ε2": 17}, "interband_ε2": {"0.5 eV": 69, "0.75 eV": 40, "1 eV": 36, "1.25 eV": 23, "1.5 eV": 16, "2 eV": 17, "3 eV": 14, "5 eV": 7.1}, "colour_CIELAB": {"L*": 77, "a*": 1, "b*": 5, "C*": 5}, "sunlight_absorbed_by_an_opaque_piece_percent": 42, "daylight_through_a_10_nm_film_percent": 28, "width_of_hyperbolic_range_eV": 0.0, "absorption_of_a_small_sphere_in_water_um2_per_um3": {"400 to 700 nm": 17, "700 to 1350 nm": 6.2}, "mean_interband_ε2_from_800_to_2500_nm": 34}, "structure": {"cell": {"a": 4.203, "b": 5.697, "c": 12.644}, "sites": [["Y", "2a", 0, 0, 0], ["Pd", "2d", 0.5, 0, 0.5], ["Pd", "8l", 0, 0.2412, 0.3859], ["Sn", "4j", 0.5, 0, 0.2867]], "relaxed_in": "r²SCAN", "starting_structure": "a guess, made by putting other elements into a known structure and scaling its cell"}, "ground_state": {"method": "r²SCAN", "program": "dft", "energy_above_hull_meV_per_atom": 54, "magnetic_order": "none"}, "notes_on_the_results": {"notes": ["The free electrons' plasma energy is 4.26 eV (5.2 along a, 2.9 along b and 4.4 along c). The plasmon is given for light polarised along a, where the crystal conducts best. That polarisation's ε₁ first rises through zero at 1.80 eV, but with an ε₂ of 15 that is too damped to count as a plasmon. The lowest zero that is sharp, or has little loss, is the plasmon at 11.10 eV.", "For light polarised along a, the ε₂ of the transitions between bands is already over 1 at 0.3 eV, the lowest energy that is looked at, so no onset is given. A clear window, in which it stays under 1 just above the plasmon, is looked for only where the plasmon lies under 5 eV.", "At 633 nm, by axis, ε is −1.9 + 16i along a, 11 + 18i along b and −7.7 + 17i along c. Depending on the polarisation, it reflects 52% along a, 47% along b and 61% along c, a contrast of 15 points by the unrounded values.", "The absorption of a small sphere of it in water has no strong, clear peak between 0.5 and 5 eV, but rises to 71 μm² per μm³ by 5 eV. The sphere's plasmon needs ε₁ near −3.5 and a small ε₂.", "From 1.07 eV to 3.12 eV, ε₁ is negative for one polarisation and positive for another, and that is the widest of several such stretches. But to count as hyperbolic it has to be larger in size than ε₂ in both, and no such range is 0.05 eV wide. Within that stretch it comes nearest at 1.71 eV, where ε is −1.5 + 13i along a, 9.6 + 14i along b and −12 + 17i along c.", "The remaining notes are on the crystal's structure and ground state.", "The crystal's relaxation moved far from the starting structure."]}, "run_times": {"this_property": ["r²SCAN single point with independent-particle optics (8 atoms, 432 k-points, 141 bands, k·p interpolation between the k-points): 2.2 min on 4 vCPUs (AMD EPYC)."]}}